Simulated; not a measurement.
{"case": "Cl as an interstitial at the interface of In₀.₅Ga₀.₅P on GaAs(001)", "method": "The results below are calculated by density functional theory, and not measured. Each follows the name of its functional. The learned potential PET-MAD relaxed 124 starting structures. From its lowest, the roomiest holes, forms found in other regions and displacements of the best, r²SCAN in our DFT code (PAW, 500 eV, Gaussian smearing of 0.1 eV) relaxed 42 to 0.02 eV/Å on a shifted 3×3 k-mesh, and gave the listed sites' values on 7×7. The cell keeps the clean superlattice's size. HSE06, also in our DFT code, ran on the whole cell at r²SCAN's structures. Its value is its difference from r²SCAN on 2×2, added to r²SCAN's. Taking that on 2×2 with another shift instead moves the energies and shifts that are given by up to 0.01 eV. Band edges are the bulk crystal's in the same functional, placed in the cell by the potential at its atoms. A site has spin only where a moment is given, but HSE06 also allows it on the others that have no wide gap. Nothing has spin–orbit coupling.", "check_against_measurements": "Eight partition energies, of B, P and As between Si or Ge and SiGe and of Be and Zn at junctions on GaAs and InP, were compared with values worked out from measured concentrations, after scaling to the measured alloy where that differed. r²SCAN had the preferred side right in all eight and missed them by 0.05 eV (root mean square), and HSE06 by 0.07 eV, against 0.12 eV for guessing no preference. Arsenic was tested only against Ge, and the values on Si are means over two ordered alloys, of which that with 25% Ge gave P no preference. No measurement tested the segregation energies to the interface itself, the shifts, the offsets, any interstitial, any other dopant or host, or any other sort of junction.", "numerical_checks": "In 13 cases at such junctions, r²SCAN single points in VASP came within 0.02 eV of our DFT code's for one segregation energy each and any shift, and a finer k-mesh moved those by up to 0.02 eV. A longer search found no lower site for that energy. In eight more, with Li, Na, Cu, Br, Tl, Pb, Sc and Cd, r²SCAN in VASP came within 0.03 eV.", "limits": "This is one ordered interface at 0 K, with one dopant atom in each cell. It has no steps, dislocations, vacancies, clusters or second phases, which can dominate a real sample, and nothing tests whether so much of the dopant would dissolve.", "interface": "Calculated figures here are r²SCAN's, unless another method is named. The cell is a coherent (001) superlattice of 30 Å of GaAs and 27 Å of In₀.₅Ga₀.₅P, in the zinc-blende structure, at r²SCAN's lattice constant of GaAs (a = 5.667 Å). The In₀.₅Ga₀.₅P is compressed by 0.2% in the plane. The In₀.₅Ga₀.₅P is an ordered stand-in for the random alloy, in which every P has two In and two Ga neighbours. Its cations have the CuAu order, along an axis in the interface's plane. At both interfaces the GaAs ends in As, which bonds to In and Ga. The atoms and the period were relaxed in r²SCAN from the ideal lattice's sites. No intermixed or stepped interface was tried, and there are no dislocations.", "definitions": "The segregation energy is that of the cell with Cl on the lowest site found at the interface, less that with it on the lowest found in one side's interior, both as an interstitial. It is negative where the dopant prefers the interface, which reaches from about 2.9 Å under the boundary to 2.9 Å over it. The boundary is the height at which GaAs, below, meets In₀.₅Ga₀.₅P. The energies in sites count from that lowest site at the interface. Every cell is neutral and has one dopant, so in an interior too the dopants form a sheet. Its carriers can pass to the other side, 1 to 2 nm away, so that reference isn't a bulk crystal's at a set Fermi level. The shift is the rise that the dopant gives to the bands of In₀.₅Ga₀.₅P against those of GaAs, from the electrostatic potential at each side's deep atoms, followed along its slope to the boundary. Only one of the cell's two interfaces is doped. An offset is the edge of In₀.₅Ga₀.₅P less that of GaAs. It wasn't tried in place of As, Ga, In or P, where it may lie lower.", "warnings": ["There is no value at a lower density, so how far the results are from a lone dopant's is untested.", "Some of these results are doubtful; see the notes after them."], "dopant_density_in_1e14_per_cm2": 1.56, "segregation_energy_eV": {"from the interior of GaAs": {"r2SCAN": null, "HSE06": null}, "from the interior of In₀.₅Ga₀.₅P": {"r2SCAN": null, "HSE06": null}}, "band_offset_shift_eV": {"r2SCAN": null, "HSE06": null}, "lowest_site_at_the_interface": {"relaxed_in": "r2SCAN", "place": "the interface", "sort": "as an interstitial", "height_over_the_boundary_A": 0.7, "neighbours": "1 Ga at 2.22 Å, 1 As at 2.72 Å and 1 In at 2.77 Å", "largest_move_of_another_atom_A": 1.1, "moment_muB": {"r2SCAN": 1.0}}, "partition_energy_eV": {"inside In₀.₅Ga₀.₅P less inside GaAs": {"r2SCAN": null, "HSE06": null}}, "band_offsets_eV": {"r2SCAN": {"clean": {"valence": -0.23, "conduction": 0.2}}, "HSE06": {"clean": {"valence": -0.27, "conduction": 0.16}}}, "sites": [{"relaxed_in": "r2SCAN", "place": "the interior of GaAs", "sort": "as an interstitial", "height_over_the_boundary_A": -16.2, "neighbours": "1 Ga at 2.20 Å", "largest_move_of_another_atom_A": 1.0, "moment_muB": {"r2SCAN": 1.0}, "counts_as_the_interface": false, "energy_eV": {"r2SCAN": 0.48, "HSE06": 0.41}}, {"relaxed_in": "r2SCAN", "place": "the interface", "sort": "as an interstitial", "height_over_the_boundary_A": -2.3, "neighbours": "1 Ga at 2.21 Å", "largest_move_of_another_atom_A": 1.1, "moment_muB": {"r2SCAN": 1.0}, "counts_as_the_interface": true, "energy_eV": {"r2SCAN": 0.29}, "band_offset_shift_eV": {"r2SCAN": -0.06}}, {"relaxed_in": "r2SCAN", "place": "the interface", "sort": "as an interstitial", "height_over_the_boundary_A": -2.0, "neighbours": "1 Ga at 2.20 Å", "largest_move_of_another_atom_A": 1.2, "moment_muB": {"r2SCAN": 1.0}, "counts_as_the_interface": true, "energy_eV": {"r2SCAN": 0.29}, "band_offset_shift_eV": {"r2SCAN": 0.13}}, {"relaxed_in": "r2SCAN", "place": "the interface", "sort": "as an interstitial", "height_over_the_boundary_A": 0.7, "neighbours": "1 Ga at 2.22 Å, 1 As at 2.72 Å and 1 In at 2.77 Å", "largest_move_of_another_atom_A": 1.1, "moment_muB": {"r2SCAN": 1.0}, "counts_as_the_interface": true, "energy_eV": {"r2SCAN": 0.0, "HSE06": 0.0}, "band_offset_shift_eV": {"r2SCAN": null, "HSE06": null}}, {"relaxed_in": "r2SCAN", "place": "the interface", "sort": "as an interstitial", "height_over_the_boundary_A": 1.1, "neighbours": "1 Ga at 2.23 Å, 1 P at 2.71 Å and 1 In at 2.86 Å", "largest_move_of_another_atom_A": 1.2, "moment_muB": {"r2SCAN": 1.0}, "counts_as_the_interface": true, "energy_eV": {"r2SCAN": 0.05, "HSE06": 0.06}, "band_offset_shift_eV": {"r2SCAN": 0.15, "HSE06": 0.15}}, {"relaxed_in": "r2SCAN", "place": "the interior of In₀.₅Ga₀.₅P", "sort": "as an interstitial", "height_over_the_boundary_A": 11.9, "neighbours": "1 Ga at 2.23 Å, 1 P at 2.72 Å and 1 In at 2.83 Å", "largest_move_of_another_atom_A": 1.2, "moment_muB": {"r2SCAN": 1.0}, "counts_as_the_interface": false, "energy_eV": {"r2SCAN": -0.1, "HSE06": -0.07}}], "change_in_an_electrons_potential_energy": {"about": "In r²SCAN, with the dopant on that lowest site: the median over the other atoms in slices of 4 Å, against the deep atoms of GaAs.", "height_over_the_boundary_A": [-29, -26, -22, -18, -13, -10, -6, -2, 2, 6, 10, 14, 18, 22, 26], "eV": [-0.01, -0.01, -0.01, 0.0, 0.0, 0.0, 0.0, -0.05, -0.1, -0.04, -0.04, -0.03, -0.03, -0.02, -0.02]}, "why_null": ["For r²SCAN's segregation energy from GaAs, HSE06's segregation energy from GaAs, r²SCAN's segregation energy from In₀.₅Ga₀.₅P, HSE06's segregation energy from In₀.₅Ga₀.₅P, r²SCAN's shift, HSE06's shift and a shift in sites: the low forms of this sort at the interface all bond across the cell, and the site that is left lies so far above them that it may not be a lone dopant's lowest.", "For r²SCAN's partition energy and HSE06's partition energy: the low forms of this sort in the interior of GaAs all bond across the cell, and the site that is left lies so far above them that it may not be a lone dopant's lowest."], "structures": {"about": "Cartesian positions in Å, both relaxed in r²SCAN. The doped one has the lowest site at the interface, and began from PET-MAD's relaxed structure. Atoms count from 1.", "cell": [[8.0147, 0.0, 0.0], [0.0, 8.0147, 0.0], [0.0, 0.0, 56.9266]], "boundary_z": 29.83, "clean": ["As 4.111 2.027 0.758", "As 0.104 6.034 0.758", "As 3.902 5.989 0.758", "As -0.105 1.981 0.758", "Ga 0.000 0.000 2.186", "Ga 4.007 4.008 2.186", "Ga 4.007 0.001 2.144", "Ga -0.001 4.008 2.144", "As 2.012 0.024 3.584", "As 6.020 4.031 3.584", "As 6.001 -0.023 3.584", "As 1.994 3.984 3.584", "Ga 2.003 2.004 5.021", "Ga 6.010 6.011 5.021", "Ga 2.003 6.011 4.979", "Ga 6.011 2.004 4.979", "As 4.016 2.007 6.417", "As 0.009 6.014 6.417", "As 3.998 6.009 6.417", "As -0.009 2.001 6.417", "Ga 0.000 0.000 7.835", "Ga 4.007 4.008 7.836", "Ga 4.007 0.000 7.831", "Ga -0.001 4.008 7.831", "As 2.004 0.003 9.249", "As 6.011 4.010 9.250", "As 6.010 -0.002 9.250", "As 2.002 4.005 9.250", "Ga 2.003 2.004 10.668", "Ga 6.010 6.011 10.668", "Ga 2.003 6.011 10.664", "Ga 6.011 2.004 10.664", "As 4.008 2.004 12.082", "As 0.001 6.011 12.082", "As 4.006 6.011 12.082", "As -0.001 2.004 12.082", "Ga 0.000 0.000 13.499", "Ga 4.007 4.007 13.499", "Ga 4.007 0.000 13.499", "Ga 0.000 4.007 13.499", "As 2.003 0.000 14.915", "As 6.010 4.007 14.915", "As 6.011 0.000 14.915", "As 2.004 4.007 14.915", "Ga 2.004 2.003 16.332", "Ga 6.011 6.011 16.332", "Ga 2.003 6.011 16.332", "Ga 6.011 2.004 16.332", "As 4.007 2.002 17.748", "As 0.000 6.009 17.748", "As 4.007 6.012 17.748", "As 0.000 2.004 17.748", "Ga 0.000 -0.001 19.162", "Ga 4.007 4.007 19.162", "Ga 4.007 0.000 19.167", "Ga 0.000 4.007 19.167", "As 2.001 -0.002 20.581", "As 6.008 4.006 20.581", "As 6.013 0.000 20.581", "As 2.006 4.008 20.581", "Ga 2.003 2.003 21.995", "Ga 6.011 6.011 21.995", "Ga 2.003 6.010 21.999", "Ga 6.010 2.003 22.000", "As 4.004 1.994 23.413", "As -0.003 6.001 23.413", "As 4.009 6.020 23.413", "As 0.002 2.012 23.414", "Ga -0.001 -0.001 24.809", "Ga 4.007 4.007 24.809", "Ga 4.006 0.000 24.851", "Ga -0.001 4.007 24.851", "As 1.979 -0.009 26.246", "As 5.987 3.998 26.246", "As 6.033 0.009 26.246", "As 2.026 4.016 26.246", "Ga 2.003 2.004 27.644", "Ga 6.010 6.011 27.644", "Ga 2.002 6.011 27.686", "Ga 6.010 2.003 27.686", "As 3.983 1.899 29.072", "As -0.024 5.906 29.072", "As 4.029 6.116 29.072", "As 0.022 2.108 29.071", "In -0.001 0.000 30.570", "In 4.006 4.007 30.571", "Ga 4.006 0.000 30.624", "Ga -0.001 4.007 30.624", "P 2.076 -0.110 32.015", "P 6.084 3.898 32.015", "P 5.936 0.110 32.015", "P 1.929 4.117 32.015", "In 2.003 2.004 33.413", "In 6.010 6.012 33.413", "Ga 2.002 6.011 33.458", "Ga 6.010 2.004 33.458", "P 4.082 1.916 34.856", "P 0.075 5.923 34.856", "P 3.931 6.100 34.856", "P -0.077 2.092 34.856", "In -0.001 0.000 36.274", "In 4.006 4.008 36.274", "Ga 4.006 0.000 36.279", "Ga -0.001 4.008 36.279", "P 2.088 -0.088 37.697", "P 6.095 3.919 37.697", "P 5.925 0.089 37.697", "P 1.918 4.096 37.697", "In 2.003 2.004 39.115", "In 6.010 6.011 39.115", "Ga 2.003 6.011 39.119", "Ga 6.010 2.004 39.119", "P 4.091 1.918 40.537", "P 0.084 5.926 40.537", "P 3.922 6.097 40.537", "P -0.086 2.090 40.537", "In -0.001 0.001 41.958", "In 4.007 4.008 41.958", "Ga 4.007 0.000 41.958", "Ga 0.000 4.008 41.958", "P 2.089 -0.085 43.378", "P 6.097 3.922 43.378", "P 5.924 0.086 43.378", "P 1.917 4.094 43.378", "In 2.003 2.004 44.798", "In 6.010 6.011 44.799", "Ga 2.003 6.012 44.799", "Ga 6.010 2.004 44.798", "P 4.093 1.919 46.219", "P 0.085 5.927 46.219", "P 3.921 6.096 46.219", "P -0.087 2.089 46.219", "In 0.000 0.001 47.642", "In 4.007 4.008 47.642", "Ga 4.007 0.000 47.637", "Ga 0.000 4.008 47.637", "P 2.092 -0.084 49.060", "P 6.099 3.923 49.060", "P 5.922 0.085 49.060", "P 1.915 4.093 49.060", "In 2.003 2.004 50.482", "In 6.010 6.011 50.482", "Ga 2.003 6.012 50.477", "Ga 6.010 2.004 50.477", "P 4.095 1.928 51.900", "P 0.088 5.936 51.900", "P 3.918 6.087 51.900", "P -0.089 2.080 51.900", "In -0.001 0.000 53.343", "In 4.007 4.008 53.343", "Ga 4.007 0.000 53.299", "Ga 0.000 4.008 53.299", "P 2.113 -0.073 54.741", "P 6.120 3.934 54.742", "P 5.901 0.074 54.741", "P 1.894 4.081 54.742", "In 2.003 2.004 56.186", "In 6.010 6.012 56.186", "Ga 2.003 6.011 56.133", "Ga 6.010 2.004 56.133"], "doped": ["As 4.107 2.053 0.801", "As 0.100 6.060 0.801", "As 3.895 6.013 0.800", "As -0.112 2.006 0.800", "Ga -0.011 0.022 2.223", "Ga 3.997 4.029 2.223", "Ga 3.996 0.022 2.179", "Ga -0.011 4.029 2.179", "As 2.001 0.034 3.613", "As 6.009 4.041 3.613", "As 5.989 -0.014 3.612", "As 1.982 3.993 3.612", "Ga 1.987 2.010 5.044", "Ga 5.995 6.017 5.044", "Ga 1.987 6.016 5.000", "Ga 5.995 2.009 5.001", "As 3.999 1.999 6.432", "As -0.008 6.006 6.432", "As 3.980 6.000 6.431", "As -0.028 1.993 6.432", "Ga -0.022 -0.012 7.845", "Ga 3.985 3.996 7.844", "Ga 3.985 -0.012 7.838", "Ga -0.022 3.996 7.840", "As 1.982 -0.022 9.251", "As 5.988 3.986 9.252", "As 5.986 -0.028 9.251", "As 1.980 3.981 9.252", "Ga 1.977 1.975 10.663", "Ga 5.983 5.983 10.665", "Ga 1.976 5.983 10.660", "Ga 5.982 1.975 10.658", "As 3.979 1.962 12.071", "As -0.028 5.970 12.072", "As 3.977 5.970 12.074", "As -0.030 1.960 12.067", "Ga -0.034 -0.044 13.481", "Ga 3.974 3.961 13.482", "Ga 3.974 -0.044 13.485", "Ga -0.033 3.959 13.477", "As 1.967 -0.055 14.893", "As 5.979 3.946 14.888", "As 5.978 -0.056 14.893", "As 1.966 3.946 14.888", "Ga 1.963 1.944 16.306", "Ga 5.977 5.946 16.295", "Ga 1.959 5.947 16.295", "Ga 5.974 1.943 16.306", "As 3.967 1.930 17.714", "As -0.041 5.935 17.713", "As 3.967 5.928 17.692", "As -0.040 1.934 17.722", "Ga -0.045 -0.080 19.124", "Ga 3.961 3.936 19.118", "Ga 3.964 -0.094 19.101", "Ga -0.045 3.935 19.137", "As 1.970 -0.108 20.518", "As 5.954 3.930 20.539", "As 5.954 -0.102 20.521", "As 1.967 3.927 20.541", "Ga 1.977 1.894 21.911", "Ga 5.959 5.927 21.964", "Ga 1.961 5.925 21.968", "Ga 5.928 1.902 21.917", "As 3.948 1.905 23.368", "As -0.050 5.890 23.373", "As 3.961 5.934 23.397", "As -0.053 1.849 23.258", "Ga -0.067 -0.086 24.743", "Ga 3.959 3.909 24.787", "Ga 3.952 -0.076 24.826", "Ga -0.036 3.800 24.683", "As 1.897 -0.033 26.198", "As 6.019 3.830 26.123", "As 5.990 -0.059 26.217", "As 1.914 3.898 26.154", "Ga 1.938 1.947 27.666", "Ga 6.004 5.869 27.483", "Ga 1.760 5.963 27.549", "Ga 5.992 1.923 27.701", "As 3.954 1.651 29.095", "As -0.134 5.955 29.108", "As 3.858 5.185 28.336", "As -0.016 2.158 29.121", "In -0.035 0.082 30.649", "In 3.978 3.808 30.606", "Ga 4.064 0.423 31.180", "Ga -0.033 4.074 30.702", "P 2.001 0.077 32.218", "P 6.080 3.991 32.143", "P 6.107 0.426 32.375", "P 1.935 4.251 32.064", "In 2.000 2.219 33.591", "In 6.033 6.155 33.512", "Ga 2.034 6.137 33.577", "Ga 6.152 2.275 33.757", "P 4.118 2.091 35.001", "P 0.103 6.047 34.980", "P 3.960 6.244 34.970", "P 0.021 2.306 35.135", "In 0.042 0.124 36.409", "In 4.035 4.174 36.423", "Ga 4.034 0.155 36.397", "Ga 0.060 4.214 36.502", "P 2.128 0.049 37.832", "P 6.119 4.081 37.852", "P 5.956 0.230 37.814", "P 1.979 4.271 37.883", "In 2.036 2.143 39.244", "In 6.034 6.171 39.259", "Ga 2.049 6.175 39.285", "Ga 6.039 2.144 39.242", "P 4.123 2.045 40.662", "P 0.112 6.066 40.670", "P 3.960 6.242 40.691", "P -0.057 2.220 40.656", "In 0.024 0.137 42.084", "In 4.035 4.133 42.078", "Ga 4.036 0.139 42.095", "Ga 0.023 4.136 42.074", "P 2.112 0.035 43.499", "P 6.123 4.036 43.493", "P 5.952 0.209 43.502", "P 1.940 4.209 43.488", "In 2.022 2.123 44.910", "In 6.031 6.124 44.906", "Ga 2.022 6.123 44.904", "Ga 6.032 2.120 44.913", "P 4.111 2.021 46.322", "P 0.105 6.025 46.320", "P 3.939 6.195 46.317", "P -0.067 2.191 46.324", "In 0.014 0.097 47.736", "In 4.021 4.107 47.738", "Ga 4.020 0.095 47.730", "Ga 0.013 4.104 47.734", "P 2.105 -0.003 49.146", "P 6.112 4.006 49.148", "P 5.934 0.167 49.144", "P 1.928 4.175 49.147", "In 2.012 2.083 50.561", "In 6.019 6.092 50.563", "Ga 2.011 6.089 50.558", "Ga 6.018 2.081 50.556", "P 4.102 1.992 51.972", "P 0.095 6.001 51.973", "P 3.925 6.151 51.972", "P -0.083 2.143 51.971", "In 0.002 0.062 53.409", "In 4.009 4.069 53.409", "Ga 4.008 0.060 53.363", "Ga 0.001 4.067 53.362", "P 2.114 -0.026 54.800", "P 6.122 3.981 54.799", "P 5.901 0.120 54.798", "P 1.893 4.127 54.797", "In 1.999 2.048 56.237", "In 6.006 6.056 56.237", "Ga 1.999 6.053 56.181", "Ga 6.006 2.046 56.181", "Cl 4.824 -1.564 30.547"]}, "notes_on_the_results": {"warnings": ["A form of the main sites' sort that r²SCAN puts up to 0.8 eV lower was set aside, in which an atom beside Cl bonds to one beside its copy in the next cell. Where such forms were tried in a wider cell of bulk-like Si, they didn't survive."]}, "run_times": ["r²SCAN relaxation in our DFT code, 43 runs (160 to 161 atoms): 186 to 954 s each on 16 vCPUs (AMD EPYC, Intel Xeon).", "search of the dopant's sites with the learned potential PET-MAD (160 atoms): 382 s on 16 vCPUs (AMD EPYC).", "r²SCAN relaxation in our DFT code, 9 runs (161 atoms): 445 to 1,960 s each on 32 vCPUs (AMD EPYC).", "r²SCAN single point in our DFT code, 6 runs (161 atoms): 450 to 967 s each on 60 vCPUs (AMD EPYC, Intel Xeon).", "r²SCAN single point in our DFT code, 4 runs (160 to 161 atoms): 161 to 424 s each on 32 vCPUs (AMD EPYC).", "HSE06 single point in our DFT code, 2 runs (160 atoms): 162 s each on 32 vCPUs (AMD EPYC).", "HSE06 single point in our DFT code, 8 runs (161 atoms): 227 to 284 s each on 60 vCPUs (Intel Xeon).", "r²SCAN single point in our DFT code, 10 runs (160 to 161 atoms): 94 to 208 s each on 16 vCPUs (AMD EPYC).", "r²SCAN band edges of a bulk crystal in our DFT code, 4 runs (2 to 8 atoms): 2 to 15 s each on 16 vCPUs (AMD EPYC).", "HSE06 band edges of a bulk crystal in our DFT code, 2 runs (2 to 8 atoms): 8 to 30 s each on 16 vCPUs (AMD EPYC)."]}